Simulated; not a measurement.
{"formula": "SmFe4P12", "space_group": "Im-3", "property": "Mössbauer parameters", "of": {"nucleus": "57Fe"}, "method": {"name": "r²SCAN", "program": "our DFT code", "known_error": "In our tests its isomer shifts missed 37 measured ones by 0.07 mm/s on average, and its splittings were typically a quarter off, but far more in FeSi, FeP and FeSe and where d orbitals are nearly degenerate."}, "notes": ["The parameters are for atoms at rest. Velocities are for the γ ray of 14.41 keV. The splitting has the sign of eQVzz, for the excited level's tabulated quadrupole moment Q of +160 mb (Stone, IAEA, INDC(NDS)-0833, 2021).", "The remaining notes are on the crystal's structure and ground state.", "Sm is calculated as trivalent, with its 4f electrons held in the core, so their moment and levels are left out. Its PAW file is pslibrary's, regenerated with an added f projector that was set by agreement with VASP.", "r²SCAN puts the magnetic metals Cr, Fe and Co too low in energy beside many of their compounds, so one that has been made can seem unstable, most of all where that element is among its competing phases."], "structure": {"cell": {"a": 7.774}, "sites": [["Sm", "2a", 0, 0, 0], ["Fe", "8c", 0.25, 0.25, 0.25], ["P", "24g", 0, 0.1505, 0.3528]], "relaxed_in": "r²SCAN", "starting_structure": "a calculated one from the Materials Project"}, "values": {"sites": {"Fe": {"isomer_shift_mm_per_s": 0.01, "quadrupole_splitting_mm_per_s": 0.54, "Vzz_1e21_V_per_m2": 3.24, "asymmetry": 0, "Vzz_axis": "along ⟨111⟩"}}}, "ground_state": {"method": "r²SCAN", "program": "our DFT code", "energy_above_hull_meV_per_atom": 17, "magnetic_order_without_4f_moments": "none"}, "notes_on_the_results": {"notes": ["By Löwdin's projections, Fe's d orbitals hold 7.12 electrons, and dxy + dx²−y² − (dxz + dyz)/2 − dz² is −0.03, with z along the axis of Vzz. These counts move charge from anions to cations, so they compare only between sites with like neighbours, and to about 0.03 electron. A positive imbalance makes Vzz more positive, but uneven p orbitals, which aren't counted, often outweigh it.", "The isomer shift is against α-iron, at room temperature, from the density at the nucleus by a straight line that is fitted to the measured shifts of 37 sites. Any hyperfine field from the 4f moments of Sm is left out."]}, "run_times": {"this_property": ["Our DFT code, r²SCAN single point with electric field gradients (17 atoms, 864 k-points): 12 s on 16 vCPUs (AMD EPYC).", "Our DFT code, r²SCAN single point with electric field gradients (17 atoms, 8×8×8 k-mesh): 19 s on 4 vCPUs (AMD EPYC).", "Our DFT code, r²SCAN single point (17 atoms, 8×8×8 k-mesh): 27 s on 4 vCPUs (AMD EPYC).", "Together these used 6.3 vCPU-minutes."]}}